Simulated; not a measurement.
{"formula": "Na2LaNpO6", "space_group": "P2_1/c", "property": "Mössbauer parameters", "of": {"nucleus": "237Np"}, "method": {"name": "r²SCAN", "program": "dft", "known_error": "In our tests its isomer shifts missed 6 measured ones by 6 mm/s on average, of a range of 92."}, "notes": ["The parameters are for atoms at rest. They are calculated with harder PAW data than usual. Velocities are for the γ ray of 59.54 keV. The coupling is eQVzz, for the ground level's tabulated quadrupole moment Q of +3886 mb (Stone, IAEA, INDC(NDS)-0833, 2021).", "The isomer shift is against NpAl₂, from the density at the nucleus by a straight line that is fitted to the measured shifts of 6 sites. So few sites, of which only one is in a metal, make the known error itself unsure. The one of Np(VI) was missed by 16 mm/s when it was left out of the fit. We haven't compared this nucleus's calculated couplings with measured ones.", "Spin–orbit coupling is left out, which can move the gradients at and beside Np. In our tests it moved some heavy elements' by next to nothing, and Bi's in Bi₂Se₃ by over half.", "The remaining notes are on the crystal's structure and ground state.", "Where empty 5f levels set the gap, that in r²SCAN can be far narrower than a hybrid functional's, and we haven't tested it against measurement.", "With spin–orbit coupling a gap in r²SCAN is usually too narrow, so it needn't be nearer the real one than the gap without."], "values": {"sites": {"Np": {"isomer_shift_mm_per_s": -83, "quadrupole_coupling_mm_per_s": 21.34, "Vzz_1e21_V_per_m2": 10.9, "asymmetry": 0.36, "Vzz_axis": "at 45° to its shortest bond (to O)"}}}, "structure": {"cell": {"a": 5.788, "b": 6.012, "c": 10.167, "beta": 124.61}, "sites": [["Na", "4e", 0.2359, 0.0416, 0.7411], ["La", "2a", 0, 0, 0], ["Np", "2d", 0.5, 0, 0.5], ["O", "4e", 0.1615, 0.1682, 0.4518], ["O", "4e", 0.2674, 0.7195, 0.4289], ["O", "4e", 0.3853, 0.0621, 0.2744]], "relaxed_in": "r²SCAN", "starting_structure": "a calculated one from the Alexandria database"}, "ground_state": {"method": "r²SCAN", "program": "dft", "energy_above_hull_meV_per_atom": 53, "magnetic_order": "none"}, "run_times": {"this_property": ["r²SCAN single point with electric field gradients (20 atoms, 140 k-points, 800 eV cutoff): 34 s on 16 vCPUs (Intel Xeon)."]}}